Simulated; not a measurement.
{"formula": "FeCo2Ir", "space_group": "P4/mmm", "property": "Bader charges", "method": {"name": "r²SCAN, with Bader's analysis of the density", "program": "our DFT code", "known_error": "In our tests on over 100 crystals, our DFT code's and VASP's mean charges of an element differed by 0.01 e in the median, and by about 0.3 e at most, in perchlorates, where our DFT code's match a calculation with all the electrons."}, "notes": ["A Bader charge is not an oxidation state: in a salt it's usually smaller, and in an alloy it also counts how the atoms share the space.", "Our own script averages the atoms' charges, and gives any maximum of the density on a bond between two like atoms of a non-metal or metalloid to those atoms.", "Electrons between the atoms, as in an electride, count as an atom's unless the density has a maximum there.", "The values leave out spin–orbit coupling.", "The remaining notes are on the crystal's structure and ground state.", "r²SCAN puts the magnetic metals Cr, Fe and Co too low in energy beside many of their compounds, so one that has been made can seem unstable, most of all where that element is among its competing phases.", "The magnetic orders were compared without spin–orbit coupling, which is strong on Ir, and can change which is lowest.", "r²SCAN can give a metal moments that are too large, or that the real one lacks, and can choose the wrong order."], "caution": "The crystal's structure or ground state is in some doubt; see the notes after the results.", "values": {"mean_charges_e": {"Fe": 0.47, "Co": 0.21, "Ir": -0.88}, "mean_basin_volumes_Å3": {"Fe": 10.8, "Co": 10.6, "Ir": 17.4}}, "structure": {"cell": {"a": 4.12, "c": 2.918}, "sites": [["Fe", "1a", 0, 0, 0], ["Co", "2e", 0, 0.5, 0.5], ["Ir", "1c", 0.5, 0.5, 0]], "relaxed_in": "r²SCAN", "starting_structure": "a calculated one from the Alexandria database"}, "ground_state": {"method": "r²SCAN", "program": "our DFT code", "energy_above_hull_meV_per_atom": 40, "magnetic_order": "ferromagnetic"}, "notes_on_the_results": {"notes": ["The remaining notes are on the crystal's structure and ground state.", "The crystal's relaxation moved far from the starting structure.", "The crystal's relaxation began in space group Cmmm with 4 atoms in the primitive cell, and ended within 0.03 Å of the higher symmetry of space group P4/mmm."]}, "run_times": {"this_property": ["Our DFT code, r²SCAN single point with Bader charges (4 atoms, 4,096 k-points, spin-polarised): 42 s on 16 vCPUs (Intel Xeon)."]}}